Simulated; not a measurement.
{"formula": "SmMnSi2", "space_group": "Cmcm", "property": "surface energy and work function", "of": {"face": "(1 5 0)", "termination": "Mn, with 2 Si at 0.27 Å beneath it as cut"}, "method": {"name": "r²SCAN on a slab", "program": "our DFT code", "known_error": "In our r²SCAN tests on four faces of Fe and Ni, work functions were 0.25 to 1.0 eV too low, and Fe's mean surface energy matched measurement; other magnets' are untested."}, "notes": ["The slab was started in the crystal's magnetic order, and no other was tried at the face.", "The surface stress is rough: in our test on one face of a metal, it went from 0.8 to 1.9 N/m with the mesh and the thickness.", "The moments are sizes, for each element's outermost atoms, however deep those lie. Each is within a sphere whose radius is about 0.4 of its atom's shortest bond, so a change in that bond at the face changes the value by that alone.", "The cut breaks 18.5 Sm–Si (3.07 to 3.13 Å), 11.1 Sm–Mn (3.29 to 3.36 Å), 3.7 Mn–Mn (2.82 Å), 3.7 Mn–Si (2.45 Å) and 3.7 Si–Si (2.40 Å) bonds per nm², for the two new faces together.", "The slab is bare and stoichiometric. A learned potential (PET-OMat) chose its cut and starting positions, from which r²SCAN relaxed it. A reconstruction may have been missed, and no other thickness was tried.", "The remaining notes are on the crystal's structure and ground state.", "Sm is calculated as trivalent, with its 4f electrons held in the core, so their moment and levels are left out. Its PAW file is pslibrary's, regenerated with an added f projector that was set by agreement with VASP.", "r²SCAN can give a metal moments that are too large, or that the real one lacks, and can choose the wrong order."], "caution": "The crystal's structure or ground state is in some doubt; see the notes after the results.", "values": {"surface_energy_J_per_m2": 1.18, "work_function_eV": 3.81, "tensile_surface_stress_averaged_over_directions_N_per_m": 0.6, "outer_atoms_move_out_from_slab_middle_A": {"Mn": -0.16}, "moment_within_spheres_of_topmost_atoms_μB": {"Mn": 3.69}, "their_moment_within_spheres_in_the_crystal_μB": {"Mn": 3.1}}, "structure": {"cell": {"a": 4.088, "b": 17.447, "c": 4.026}, "sites": [["Sm", "4c", 0, 0.1002, 0.25], ["Mn", "4c", 0, 0.7504, 0.25], ["Si", "4c", 0, 0.3278, 0.25], ["Si", "4c", 0, 0.4652, 0.25]], "relaxed_in": "r²SCAN", "starting_structure": "a calculated one from the Materials Project", "slab": {"atoms": 32, "thickness_A": 10.6, "surface_cell": {"a": 4.03, "b": 13.43, "gamma": 90.0}}}, "ground_state": {"method": "r²SCAN", "program": "our DFT code", "energy_above_hull_meV_per_atom": 0, "magnetic_order_without_4f_moments": "antiferromagnetic"}, "notes_on_the_results": {"notes": ["The remaining notes are on the crystal's structure and ground state.", "In its magnetic order, a distortion shifts atoms by up to 0.03 Å, which is averaged out in the structure that is given."]}, "run_times": {"this_property": ["The learned potential PET-OMat, first guess at the structure, which DFT may not use (16 atoms): 6 s on 4 vCPUs (AMD EPYC).", "The learned potential PET-OMat, screening and relaxations of candidate slabs, 4 runs: from 28 s to 2.4 min (both of those: at most 96 atoms, 1 face) on 16 vCPUs, summing to 5.6 min.", "Our DFT code, r²SCAN relaxation in a fixed cell, 2 runs (32 atoms, spin-polarised, cell with vacuum): 2.2 min (45 k-points, 4 steps) and 5.5 min (27 k-points, 5 steps) on 16 vCPUs (AMD EPYC).", "Our DFT code, r²SCAN single point, 4 runs (spin-polarised): from 41 s (16 atoms, 784 k-points) to 4.2 min (32 atoms, 98 k-points, cell with vacuum) on 16 vCPUs, summing to 8.8 min.", "Our DFT code, r²SCAN relaxation in a fixed cell, with its SCF unconverged, 2 runs (96 atoms, 18 k-points, spin-polarised, cell with vacuum, 3 steps): 47 min each on 32 vCPUs (AMD EPYC).", "Our DFT code, r²SCAN relaxation in a fixed cell, out of memory (96 atoms, 18 k-points, spin-polarised, cell with vacuum): 3 s on 32 vCPUs (Intel Xeon).", "Together these used 56 vCPU-hours.", "These runs were for 3 cuts of its faces together."]}}